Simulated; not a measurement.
{"formula": "BaCdSbCl", "space_group": "P4/nmm", "property": "spin–orbit splittings at the band edges", "method": {"name": "r²SCAN with spin–orbit coupling", "program": "dft", "known_error": "In our tests on 11 semiconductors with no atom heavier than tellurium, r²SCAN's split-off energies were typically 5% under the measured ones (in Carrier and Wei, arXiv:cond-mat/0403409), while its gaps are usually too narrow, and its spin splittings have had only one test against measurement (Sakano et al., arXiv:1205.3005)."}, "notes": ["The bands, and so the gap, were made self-consistent with spin–orbit coupling, with no atom moved.", "The remaining notes are on the crystal's structure and ground state.", "With spin–orbit coupling a gap in r²SCAN+rVV10 is usually too narrow, so it needn't be nearer the real one than the gap without."], "caution": "The crystal's structure or ground state is in some doubt; see the notes after the results.", "values": {"r²SCAN_gap_without_the_coupling_eV": 0.12, "r²SCAN_gap_with_the_coupling_eV": 0.0}, "structure": {"origin_choice": 2, "cell": {"a": 4.775, "c": 10.46}, "sites": [["Ba", "2c", 0.25, 0.25, 0.316], ["Cd", "2a", 0.75, 0.25, 0], ["Sb", "2c", 0.25, 0.25, 0.8318], ["Cl", "2b", 0.75, 0.25, 0.5]], "relaxed_in": "r²SCAN+rVV10", "starting_structure": "a calculated one from the Alexandria database"}, "ground_state": {"method": "r²SCAN+rVV10", "program": "dft", "energy_above_hull_meV_per_atom": 15, "magnetic_order": "none"}, "notes_on_the_results": {"notes": ["With the coupling any gap is under 0.05 eV in this functional, so there are no band edges to tell of.", "HSE06 with the coupling keeps a gap, of 0.17 eV.", "The remaining notes are on the crystal's structure and ground state.", "In r²SCAN+rVV10, a gap as narrow as this crystal's is often half the real one, or less."]}, "run_times": {"this_property": ["r²SCAN single point, 2 runs (8 atoms): 10 s (75 k-points) and 17 s (192 k-points) on 4 vCPUs (Intel Xeon).", "r²SCAN single point with band energies, 3 runs (8 atoms, 100 k-points): from 12 s (bands at 3 k-points) to 30 s (bands at 78 k-points) on 4 vCPUs (Intel Xeon), summing to 56 s.", "r²SCAN+SOC single point with band energies (8 atoms, 64 k-points, with a search for the band edges over many further k-points): 32 s on 16 vCPUs (Intel Xeon).", "Together these used 14 vCPU-minutes."]}}